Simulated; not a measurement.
{"formula": "C20H14Cl2N2", "space_group": "P-1", "property": "Bader charges", "method": {"name": "r²SCAN+rVV10, with Bader's analysis of the density", "program": "our DFT code", "known_error": "In our tests on over 100 crystals, our DFT code's and VASP's mean charges of an element differed by 0.01 e in the median, and by about 0.3 e at most, in perchlorates, where our DFT code's match a calculation with all the electrons."}, "notes": ["Sites are numbered by element in the order of the structure's list, and are given only where an element's atoms differ by 0.05 e or more.", "A Bader charge is not an oxidation state: in a salt it's usually smaller, and in an alloy it also counts how the atoms share the space.", "Our own script averages the atoms' charges, and gives any maximum of the density on a bond between two like atoms of a non-metal or metalloid to those atoms.", "The remaining notes are on the crystal's structure and ground state.", "In a crystal of molecules, the gap in r²SCAN+rVV10 was typically 35 to 45% narrower than by G₀W₀ in our tests."], "structure": {"cell": {"a": 8.829, "b": 9.599, "c": 10.593, "alpha": 91.15, "beta": 97.53, "gamma": 116.18}, "sites": [["C", "2i", 0.0156, 0.1779, 0.3207], ["C", "2i", 0.078, 0.8805, 0.159], ["C", "2i", 0.0745, 1.0027, 0.2293], ["C", "2i", 0.079, 0.7369, 0.6466], ["C", "2i", 0.1142, 0.6374, 0.7268], ["C", "2i", 0.1252, 0.7464, 0.5247], ["C", "2i", 0.1931, 0.5505, 0.688], ["C", "2i", 0.2073, 0.0971, 0.3279], ["C", "2i", 0.2232, 0.8579, 0.1881], ["C", "2i", 0.203, 0.6595, 0.4844], ["C", "2i", 0.2091, 0.0094, 0.8573], ["C", "2i", 0.2362, 0.5614, 0.5658], ["C", "2i", 0.3249, 0.2033, 0.694], ["C", "2i", 0.3317, 0.1653, 0.8203], ["C", "2i", 0.3522, 0.0728, 0.3555], ["C", "2i", 0.3581, 0.953, 0.2841], ["C", "2i", 0.4185, 0.5843, 0.1212], ["C", "2i", 0.426, 0.5502, 0.2481], ["C", "2i", 0.4461, 0.3428, 0.6597], ["C", "2i", 0.4622, 0.2739, 0.9112], ["H", "2i", 0.0263, 0.1932, 0.9151], ["H", "2i", 0.0956, 0.821, 0.4609], ["H", "2i", 0.2163, 0.4724, 0.7512], ["H", "2i", 0.1873, 0.0197, 0.9554], ["H", "2i", 0.2328, 0.7648, 0.1356], ["H", "2i", 0.2246, 0.1224, 0.6209], ["H", "2i", 0.2352, 0.6666, 0.3888], ["H", "2i", 0.2646, 0.9277, 0.8554], ["H", "2i", 0.2906, 0.4886, 0.5332], ["H", "2i", 0.3202, 0.5029, 0.0475], ["H", "2i", 0.3326, 0.4404, 0.2746], ["H", "2i", 0.4562, 0.1446, 0.4302], ["H", "2i", 0.4383, 0.3659, 0.56], ["H", "2i", 0.4686, 0.9307, 0.3038], ["N", "2i", 0.0456, 0.9417, 0.7744], ["N", "2i", 0.1661, 0.2044, 0.3838], ["Cl", "2i", 0.0476, 0.6115, 0.8759], ["Cl", "2i", 0.4786, 0.2305, 0.0696]], "relaxed_in": "r²SCAN+rVV10", "starting_structure": "a measured one from the Crystallography Open Database"}, "values": {"mean_charges_e": {"C": 0.1, "H": 0.07, "N": -1.28, "Cl": -0.25}, "charges_of_unlike_sites_e": {"C1": 1.07, "C2": -0.02, "C3": 0.36, "C4": 0.03, "C5": 0.03, "C6": -0.02, "C7": 0.02, "C8": 0.43, "C9": -0.03, "C10": -0.02, "C11": 0.37, "C12": -0.02, "C13": -0.04, "C14": 0.0, "C15": -0.03, "C16": -0.03, "C17": 0.01, "C18": -0.03, "C19": -0.03, "C20": 0.03, "N1": -1.33, "N2": -1.24}, "mean_basin_volumes_Å3": {"C": 10.5, "H": 6.7, "N": 13.7, "Cl": 30.2}}, "ground_state": {"method": "r²SCAN+rVV10", "program": "our DFT code", "energy_above_hull_meV_per_atom": 263, "magnetic_order": "none"}, "notes_on_the_results": {"notes": ["The remaining notes are on the crystal's structure and ground state.", "Its volume ends 7% smaller than in the measured structure from which it began. The calculation leaves out thermal and zero-point expansion."]}, "run_times": {"this_property": ["Our DFT code, r²SCAN+rVV10 single point with Bader charges (76 atoms, 60 k-points): 56 s on 16 vCPUs (Intel Xeon)."]}}